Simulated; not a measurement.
{"formula": "Sc2CBr2", "space_group": "R-3m", "property": "band gap", "method": {"name": "HSE06, without phonons or spin–orbit coupling, but for the values that name the coupling", "program": "dft", "known_error": "In our tests on 150 semiconductors to which it gave 1 to 4 eV, HSE06 missed the measured gap by 0.3 eV on average, and was up to about 1 eV too narrow in ionic ones."}, "notes": ["In our tests on 16 gaps under 4 eV, HSE06 with the coupling was 0.2 eV narrower than measured on average, and it can be 1 eV narrower in an ionic crystal.", "Coordinates of k are in the reciprocal axes of the conventional cell."], "values": {"band_gap_eV": 1.51, "gap_type": "indirect", "valence_top_at": "Γ", "conduction_bottom_at": "zone-boundary point k = (0.5, 0, 0.5)", "least_direct_gap_eV": 2.01, "least_direct_gap_at": "zone-boundary point k = (0.5, 0, 0.5)", "band_gap_with_spin_orbit_eV": 1.43}, "structure": {"cell": {"a": 3.504, "c": 28.023}, "sites": [["Sc", "6c", 0, 0, 0.3765], ["C", "3a", 0, 0, 0], ["Br", "6c", 0, 0, 0.225]], "relaxed_in": "r²SCAN+rVV10", "starting_structure": "a calculated one, made by putting other elements into a structure from the Materials Project or the Crystallography Open Database and relaxing it with the learned potential PET-OMat"}, "ground_state": {"method": "r²SCAN+rVV10", "program": "dft", "energy_above_hull_meV_per_atom": 0, "band_gap_eV": 0.98, "magnetic_order": "none"}, "notes_on_the_results": {"notes": ["The gap with spin–orbit coupling is HSE06's, less the 0.08 eV that the coupling takes from the gap in r²SCAN on this structure."]}, "run_times": {"this_property": ["HSE06 single point with band energies (5 atoms, 169 k-points, bands at 4 k-points): 8 s on 16 vCPUs (AMD EPYC).", "r²SCAN single point, 2 runs (5 atoms): 5 s (100 k-points) and 6 s (432 k-points) on 4 vCPUs (Intel Xeon).", "r²SCAN single point with band energies, 3 runs (5 atoms, 100 k-points): from 5 s (bands at 20 k-points) to 7 s (bands at 89 k-points) on 4 vCPUs (Intel Xeon), summing to 17 s.", "r²SCAN+SOC single point with band energies (5 atoms, 100 k-points, with a search for the band edges over many further k-points): 9 s on 16 vCPUs (Intel Xeon).", "Together these used 6.4 vCPU-minutes.", "Of these, the runs added for a study of the band edges with spin–orbit coupling (methods run: r²SCAN, r²SCAN+SOC) used 4.3 vCPU-minutes.", "A calculation may also rest on runs that weren't added for it."]}}